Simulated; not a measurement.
{"formula": "As2S3", "space_group": "P2_1/c", "property": "point defect", "of": {"defect": "As on S's site", "site": ["S", "4e", 0.0569, 0.7061, 0.1224]}, "method": {"name": "HSE06 supercell at one k-point, with the atoms held where r²SCAN+rVV10 left them after a search in PBEsol, and corrected for its size", "program": "VASP 6.6.1, with our DFT code for the band gap and the permittivities, and pydefect 0.10.1 for the correction", "known_error": "This sort of defect wasn't checked systematically, but donors' levels deeper than 0.1 eV were 0.3 eV from measured ones on average, and anion vacancies' 0.5 eV."}, "notes": ["Charges from +3 to −1 were calculated, in a supercell of 60 atoms whose images lie 9.6 Å apart. There, at one mean-value k-point, away from Γ, VASP relaxed 15 defect structures with PBEsol, and then, with r²SCAN+rVV10, the best at each charge that the defect held. A relaxation stops, often at its first step in the second functional, once it is predicted to gain under 4 meV more in the first or 8 meV in the second, and that gain is counted. One that runs out of steps may have up to 50 meV left. The size correction (after Kumagai and Oba) uses a static permittivity of 5.7 to 12.7 by axis. Of three sites it is on the one that is lowest at a charge of −1, by 0.00 and 0.28 eV in PBEsol. Its other charges were started only there, and on another site its levels may differ.", "Only the nearest neighbours are listed, so longer bonds may be left out.", "The remaining notes are on the crystal's structure and ground state.", "The gap in r²SCAN+rVV10 is typically 20 to 30% too narrow, by our tests."], "caution": "Some of these results are doubtful; see the notes after them.", "structure": {"cell": {"a": 4.28, "b": 9.634, "c": 12.196, "beta": 110.07}, "sites": [["As", "4e", 0.0992, 0.3075, 0.2342], ["As", "4e", 0.3762, 0.179, 0.0129], ["S", "4e", 0.0569, 0.7061, 0.1224], ["S", "4e", 0.1672, 0.1028, 0.1517], ["S", "4e", 0.3865, 0.6222, 0.9007]], "relaxed_in": "r²SCAN+rVV10", "starting_structure": "a measured one from the Crystallography Open Database"}, "values": {"host_band_gap_eV": 2.72, "stable_charges": [3, 1, 0, -1], "transition_levels": [{"charges": "+3/+1", "above_valence_band_eV": 0.45, "below_conduction_band_eV": 2.27}, {"charges": "+1/0", "above_valence_band_eV": 0.47, "below_conduction_band_eV": 2.25}, {"charges": "0/-1", "above_valence_band_eV": 1.42, "below_conduction_band_eV": 1.3}]}, "ground_state": {"method": "r²SCAN+rVV10", "program": "our DFT code", "energy_above_hull_meV_per_atom": 0, "magnetic_order": "none"}, "notes_on_the_results": {"notes": ["VASP then ran HSE06 on five of the defect's structures and on the perfect cell, with the atoms held. Those are the states that were stable in r²SCAN or might become so, and the hybrid hasn't tested any other charge. The valence-band top is the perfect cell's highest level, moved by r²SCAN's step from its k-point to the true top, and the gap of 2.7 eV is HSE06's by our DFT code.", "As the Fermi level rises through the gap, the defect's charge goes from +3 to +1, then 0, then −1. (+3/+1) lies 0.45 eV above the valence-band top and 2.27 eV below the conduction-band bottom. It takes more than one electron at once (negative U), and there the charge +2 lies 0.14 eV higher. (+1/0) lies 0.47 eV above the valence-band top and 2.25 eV below the conduction-band bottom. (0/−1) lies 1.42 eV above the valence-band top and 1.30 eV below the conduction-band bottom.", "Counting from the valence-band top, the study from r²SCAN+rVV10's energies, in the same gap, has (+3/+1) at 0.39 eV; (+1/0) at 0.48 eV; (0/−1) at 1.39 eV.", "At a charge of −1, it has 2 As at 2.45 Å, where S had 2 As at 2.30 Å, and lies 0.3 Å off the site. At a charge of 0, with one unpaired electron and 67% of the atoms' spin on one As, it has 2 As at 2.49 Å, where S had 2 As at 2.30 Å. At a charge of +1, it has 1 S at 2.30 Å and 2 As at 2.49 to 2.56 Å, where S had 2 As at 2.30 Å, and lies 0.3 Å off the site, and one S atom has moved 0.8 Å towards the defect's site. At a charge of +3, it has 2 S at 2.20 to 2.39 Å and 1 As at 2.53 Å, where S had 2 As at 2.30 Å, and lies 1.1 Å off the site, and one As atom has moved 0.9 Å away from the defect's site.", "HSE06 often makes so wide a gap too narrow, by a few tenths of an eV or, in the widest, by over 2 eV, so levels may lie further from one edge or both than is given, and one just inside the true gap may be missed."]}, "run_times": {"this_property": ["Our DFT code, r²SCAN single point (20 atoms, 20 k-points): 9 s on 4 vCPUs (AMD EPYC).", "Our DFT code, r²SCAN single point (20 atoms, 84 k-points): 10 s on 16 vCPUs (AMD EPYC).", "Our DFT code, r²SCAN single point with band energies, 4 runs (20 atoms): from 6 s (20 k-points, bands at 37 k-points) to 14 s (20 k-points, bands at 72 k-points) on 16 vCPUs (AMD EPYC), summing to 38 s.", "Our DFT code, HSE06 single point with band energies (20 atoms, 24 k-points, bands at 1 k-point): 3.0 min on 16 vCPUs (AMD EPYC).", "Our DFT code, r²SCAN DFPT Γ-point phonons, permittivity and Born charges with their ground state (20 atoms, 45 k-points, 45-point k-mesh for the density and further k-points of its own for the field's response): 2.1 min on 16 vCPUs (AMD EPYC).", "pydefect, finite-size charge corrections, 20 runs: 2 to 3 s each on 4 vCPUs, summing to 51 s.", "Its runs, timed or not, include those on the perfect crystal, and the semilocal search for the defect's structures."]}}